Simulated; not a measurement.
{"formula": "Hg3BeTe4", "space_group": "I-42m", "property": "Pockels effect", "method": {"name": "r²SCAN perturbation theory for χ⁽²⁾, the Raman tensors and the Born charges, and r²SCAN+rVV10 finite displacements for the vibrations at Γ, in a clamped cell at 0 K and at low optical frequency", "program": "The DFT code, with our own scripts for combining those by Veithen, Gonze and Ghosez's formula", "known_error": "The error of these figures isn't known, since our tests against measurement counted no such run."}, "notes": ["If spin–orbit coupling, which this response leaves out, makes the real gap narrower than r²SCAN's is without it, the electrons' response is probably larger, and if it closes or inverts the gap these values don't hold.", "The remaining notes are on the crystal's structure and ground state.", "The ground state's two gaps alone don't show whether spin–orbit coupling has inverted the bands.", "With spin–orbit coupling a gap in r²SCAN+rVV10 is usually too narrow, unless the bands are inverted, so it needn't be nearer the real one than the gap without."], "caution": "Some of these results are doubtful; see the notes after them.", "structure": {"cell": {"a": 6.3, "c": 12.514}, "sites": [["Hg", "2a", 0, 0, 0], ["Hg", "4d", 0, 0.5, 0.25], ["Be", "2b", 0, 0, 0.5], ["Te", "8i", 0.2239, 0.2239, 0.3861]], "relaxed_in": "r²SCAN+rVV10", "starting_structure": "a calculated one from the Alexandria database"}, "values": {"largest_r_pm_per_V": null, "largest_n3r_pm_per_V": null, "largest_n3r_over_the_permittivity_along_the_field_pm_per_V": null}, "ground_state": {"method": "r²SCAN+rVV10", "program": "dft", "energy_above_hull_meV_per_atom": 14, "magnetic_order": "none"}, "notes_on_the_results": {"notes": ["This run failed a check, so its figures are only in these notes, as calculated, and aren't given as values. In r²SCAN+rVV10 the least direct gap is only 0.45 eV, under our limit of 0.7 eV, below which a response of third order depends strongly on the gap, and may not be converged.", "The electrons' response keeps r²SCAN's own gap, which is about 0.5 eV on its k-mesh, though a mesh can miss the band edges. The cell is clamped, as above its acoustic resonances, so the part that a piezoelectric strain adds is left out.", "r in pm/V, with its electrons' and its ions' parts in brackets, and x, y and z along a, b and c: r₄₁ = +13.6 (+7.84, +5.73), r₆₃ = +12.5 (+7.44, +5.01), and symmetry gives the rest.", "The largest coefficient for any polarisation of the light and direction of the field is 15.3 pm/V, for light polarised at θ = 53° from z and φ = 45° from x, and a field at θ = 59° from z and φ = 45° from x. The clamped permittivity along that field is 19.3.", "Of that coefficient, taken as positive, the electrons give +8.90 pm/V and the ions +6.37. The ions' largest parts come from the vibrations at 44 cm⁻¹ (+2.76 pm/V, with its kinetic energy 71% on Hg and 27% on Te), 40 cm⁻¹ (+1.63 pm/V, with 73% on Hg and 25% on Te) and 100 cm⁻¹ (+1.55 pm/V, with 57% on Hg and 42% on Te).", "The electrons' refractive index n at low frequency is 3.441 for light polarised across c and 3.353 along it. A field E changes the refractive index n by −n³rE/2.", "The product n³r reaches 605 pm/V, for about the same light and field as r.", "The ratio of n³r to the clamped permittivity along the field reaches 31.5 pm/V, for about the same light and field as n³r.", "The remaining notes are on the crystal's structure and ground state.", "In r²SCAN+rVV10, a gap as narrow as this crystal's is often half the real one, or less."]}, "run_times": {"this_property": ["r²SCAN DFPT Raman tensors and χ⁽²⁾ with their ground state (8 atoms, 4×4×4 k-mesh, 7×7×7 k-mesh for the density and further k-points of its own for the field's response): 27 min on 16 vCPUs (AMD EPYC).", "r²SCAN+rVV10 finite-difference Γ-point phonons with their ground state (8 atoms, 147 k-points): 62 s on 16 vCPUs (AMD EPYC).", "r²SCAN DFPT permittivity and Born charges with their ground state (8 atoms, 147 k-points, further k-points of its own for the field's response): 54 s on 16 vCPUs (AMD EPYC).", "Together these used 7.8 vCPU-hours."]}}